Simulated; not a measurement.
{"formula": "SrTcPH", "space_group": "P4/nmm", "property": "Bader charges", "method": {"name": "r²SCAN, with Bader's analysis of the density", "program": "our DFT code", "known_error": "In our tests on over 100 crystals, our DFT code's and VASP's mean charges of an element differed by 0.01 e in the median, and by about 0.3 e at most, in perchlorates, where our DFT code's match a calculation with all the electrons."}, "notes": ["A Bader charge is not an oxidation state: in a salt it's usually smaller, and in an alloy it also counts how the atoms share the space.", "Our own script averages the atoms' charges, and gives any maximum of the density on a bond between two like atoms of a non-metal or metalloid to those atoms.", "Electrons between the atoms, as in an electride, count as an atom's unless the density has a maximum there."], "structure": {"origin_choice": 2, "cell": {"a": 3.955, "c": 8.889}, "sites": [["Sr", "2c", 0.25, 0.25, 0.3416], ["Tc", "2a", 0.75, 0.25, 0], ["P", "2c", 0.25, 0.25, 0.849], ["H", "2b", 0.75, 0.25, 0.5]], "relaxed_in": "r²SCAN", "starting_structure": "a calculated one from the Alexandria database"}, "values": {"mean_charges_e": {"Sr": 1.46, "Tc": 0.24, "P": -0.96, "H": -0.74}, "mean_basin_volumes_Å3": {"Sr": 18.3, "Tc": 16.8, "P": 22.7, "H": 11.7}}, "ground_state": {"method": "r²SCAN", "program": "our DFT code", "energy_above_hull_meV_per_atom": 0, "magnetic_order": "none"}, "run_times": {"this_property": ["Our DFT code, r²SCAN single point with Bader charges (8 atoms, 648 k-points): 27 s on 4 vCPUs (Intel Xeon)."]}}